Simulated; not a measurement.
{"formula": "PuSb", "space_group": "Fm-3m", "property": "altermagnetism and spin splitting", "method": {"name": "r²SCAN+rVV10", "program": "dft", "known_error": "Its classing of a given order agreed with a second analysis for all 137 antiferromagnets in our tests, so it is as sure as the calculated order and structure."}, "notes": ["The values leave out spin–orbit coupling.", "The remaining notes are on the crystal's structure and ground state.", "A partly filled 5f shell has several states in r²SCAN, and a calculation can end in one that is up to 0.1 eV per atom above the lowest, with another gap and another ranking of the magnetic orders. In our tests, r²SCAN's volumes for metals with moments on plutonium ran from 6% too small to 10% too large.", "The moments on plutonium are the spins alone, without the orbital moment, which opposes the spin and is usually as large or larger. The real moments on plutonium, and their order, may be quite different, and in many such metals they vanish. With five 5f electrons plutonium's real moment is about 1 μB at most, and with six it is zero, so a larger spin here doesn't mean a larger real moment.", "DFT can miss strong correlation in the 5f bands of plutonium, so the real states at the Fermi level may be quite different.", "r²SCAN+rVV10 can give a metal moments that are too large, or that the real one lacks, and can choose the wrong order."], "caution": "The crystal's structure or ground state is in some doubt; see the notes after the results.", "structure": {"cell": {"a": 6.324}, "sites": [["Pu", "4a", 0, 0, 0], ["Sb", "4b", 0.5, 0.5, 0.5]], "relaxed_in": "r²SCAN+rVV10", "starting_structure": "a measured one from the Crystallography Open Database"}, "values": {"is_altermagnet": false, "largest_spin_moment_within_a_sphere_μB": 4.97}, "measured": ["Measured: ordered moment 0.75 μB (for Pu, at a low temperature, by neutron diffraction, on a single crystal).", "Measured: ordered moment 0.75 μB (NaCl type, for Pu, ferromagnetic phase).", "Measured: ordered moment 0.63 μB (for Pu)."], "ground_state": {"method": "r²SCAN+rVV10", "program": "dft", "energy_above_hull_meV_per_atom": 0, "magnetic_order": "antiferromagnetic"}, "notes_on_the_results": {"notes": ["In the calculated order, spins are opposed in 2/3 of the Pu–Pu pairs at 4.47 Å and in 1/3 at 6.32 Å. The real crystal's pattern can be another.", "It isn't an altermagnet, since a translation takes one spin's atoms to the other's, which makes the two spins' bands the same at every k-point. None of the orders that were searched is one.", "The remaining notes are on the crystal's structure and ground state.", "In its magnetic order, a distortion strains the crystal by up to 0.2%, which is averaged out in the structure that is given.", "Spin–orbit coupling takes the ground state's density of states at the Fermi level from 0.28 to 2.41 per eV per atom. So large a change may come from a sharp peak, and is then unreliable."]}}